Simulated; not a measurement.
{"step": "NH3* + Cl* → NH2* + HCl*", "face": "Ti₅Si₃(0001)", "about": "Part of a network of reactions for the thermal atomic layer deposition of Ti5Si3 on itself. The slab was cut from the crystal at rev-vdW-DF2's lattice (a = 7.444, c = 5.105 Å), and is 7.7 Å thick, with its lowest 53% of atoms held and Si and Ti outermost. In rev-vdW-DF2 it had the lowest surface energy of 13 endings of 3 low-index faces that aren't polar, each in its smallest cell, at chemical potentials midway between those of the film's equilibria with its two neighbouring solids. It's a magnet in rev-vdW-DF2, with up to 0.3 μB on an atom, and the learned potentials that proposed its structures take no spin. In rev-vdW-DF2's tests of this slab with Cl, CO and an adatom, a finer k-mesh than the energies' moved an energy of adsorption by up to 0.005 eV (0.2%), and more held layers by 0.08 eV (3.8%), where the percentages are of those energies' mean size. The moments lie in the slab's held underside, and the calculated crystal has none. They vary by a few μB a cell with the method and the k-mesh, at little cost in energy. r²SCAN+rVV10 would make the clean slab a stronger magnet, and 10 meV an atom lower than without spin, but that state isn't used.", "method": "Plane-wave PAW DFT in our DFT code. rev-vdW-DF2 made the structures and vibrations, from starts that learned potentials proposed, and r²SCAN+rVV10, optB88-vdW and RPBE are single points on those structures. optB88-vdW is close kin to rev-vdW-DF2, so their agreement shows little, and RPBE has no dispersion, so it binds large fragments too weakly. A star marks what is adsorbed. Each fragment is alone in its cell on a clean face, where a film that grows is crowded and rough. Energies are electronic, with no zero-point energy unless they say so. The slab is Ti54Si36, with its lowest 48 atoms held, in a cell of 1.44 nm² by 25 Å, with a dipole correction. Its k-mesh is 2×2 shifted for structures and 3×3 shifted for energies, which are extrapolated from a Gaussian smearing of 0.2 eV. Each energy had a search for lower electronic states. rev-vdW-DF2's also tested for a magnet, and the other methods have spin only where it found one. Wavenumbers are with the slab held still, so by the reduced mass the stretch of a bond to one of its atoms is too low, by up to about half where that atom is much the lighter. Reactants and products are each at their lowest found, and apart, from runs that aren't among those timed here. Atoms count as bonded within 1.22 times the sum of their covalent radii plus 0.1 Å, and hollows of different stacking aren't told apart.", "search": "The learned potential PET-MAD began 18 scans and 40 guesses with the bonds half made, and refined the lowest, which it also tried at 24 other places. Another learned potential climbed from 32 copies of the lowest tops. DFT tried 1 of the lowest paths, and a lower one may exist. Moves between sites and conformers are taken to be faster than the step. One calculator jumped between all these structures, which is the likely cause of any warning on its trajectory's energy.", "known_errors": ["Against 15 barriers of small molecules on Ru, Rh, Ir and NiAl, derived from measurements (three are those of functionals that match molecular beams, one of them RPBE), the mean absolute error was 0.41 eV (46% of the mean size) in rev-vdW-DF2, 0.50 (55%) in r²SCAN+rVV10, 0.35 (39%) in optB88-vdW and 0.16 (18%) in RPBE. On average rev-vdW-DF2 put the 7 from the gas 0.56 eV (77%) too low, the 5 splittings on the surface 0.29 eV (31%) too low and the 3 recombinations 0.28 eV (22%) too high. In rev-vdW-DF2, 29 differences between them of over 0.2 eV (0.87 on average) were 58% off, and 86% had the right sign. So rev-vdW-DF2 missed our pass mark (0.2 eV and 25%, with differences under 50% off and 85% right in sign). RPBE met it. Trends between faces are barely tested. No measured case had a halogen, a precursor or a large ligand, or was on Mo or a silicide.", "A random 162 steps were searched again on PET-MAD alone, about three times as hard and from another seed. In rev-vdW-DF2 its top was over 0.1 eV lower (about 14% of a typical barrier) in 24, and that much higher in 11. Only 10 of the lower ones were converged saddles that lead to the products, and those were at most 0.5 eV lower.", "As a test of the program alone, VASP made r²SCAN+rVV10 single points on the same structures for 1099 steps of smaller fragments without spin. Its barriers differed from our DFT code's by a mean 0.004 eV (0.6% of their mean size), and by at most 0.03."], "outcome": "The top is a saddle that was converged on DFT's forces, with a negative curvature along its mode. DFT relaxations from its two sides gave the structures before and after it. Those could stop at 0.05 eV/Å, so either may be a shelf and no true minimum.", "top_above_the_reactants_eV": {"rev-vdW-DF2": 2.38, "r²SCAN+rVV10": 2.52, "optB88-vdW": 2.37, "RPBE": 2.41, "range": "0.15 eV, 6% of their mean size (0.15 eV without RPBE)"}, "reaction_energy_eV": {"rev-vdW-DF2": 2.03, "r²SCAN+rVV10": 2.15, "optB88-vdW": 2.03, "RPBE": 2.03, "range": "0.12 eV, 6% of their mean size (0.12 eV without RPBE)", "signs": "agree"}, "rates": {"about": "By transition-state theory, at kT/h over the highest in free energy of the top and the two sides, with no tunnelling, diffusion or count of equivalent paths. Where two fragments meet, a constant is per site, and is to be multiplied by both coverages. The adsorbate's atoms vibrate harmonically on a rigid slab, with imaginary modes and those under 50 cm⁻¹ raised to that, which understates the entropy of what is loosely bound.", "°C": [200, 300, 400], "forward": {"rev-vdW-DF2_zero_point_change_to_the_top_eV": -0.2, "rev-vdW-DF2_prefactor_over_the_top_at_300_°C_per_s": "2.0e+13", "log10_rate_constant_per_s": {"rev-vdW-DF2": [-10.0, -5.9, -3.0], "r²SCAN+rVV10": [-11.5, -7.1, -4.0], "optB88-vdW": [-9.9, -5.8, -2.9], "RPBE": [-10.4, -6.2, -3.2], "range": [1.6, 1.3, 1.1], "range_without_RPBE": [1.6, 1.3, 1.1]}}, "backward": {"rev-vdW-DF2_zero_point_change_to_the_top_eV": -0.01, "rev-vdW-DF2_prefactor_over_the_top_at_300_°C_per_s": "3.1e+12", "log10_rate_constant_per_s": {"rev-vdW-DF2": [8.9, 9.5, 10.0], "r²SCAN+rVV10": [8.7, 9.3, 9.8], "optB88-vdW": [9.0, 9.7, 10.1], "RPBE": [8.6, 9.2, 9.7], "range": [0.4, 0.5, 0.4], "range_without_RPBE": [0.3, 0.4, 0.3]}}}, "in_rev-vdW-DF2": {"apart": {"NH3*": "N to 1 Ti", "Cl*": "Cl to 3 Ti", "HCl*": "Cl to 1 Ti", "NH2*": "N to 3 Ti"}, "along_the_path": {"before": {"eV_against_the_top_on_the_structures_mesh": -0.98, "parting_N1–H4_Å": 1.04, "forming_H4–Cl5_Å": 2.15, "bonded": "N to 2 Ti; Cl to 1 Ti"}, "top": {"eV_against_the_top_on_the_structures_mesh": 0.0, "parting_N1–H4_Å": 2.08, "forming_H4–Cl5_Å": 1.31, "bonded": "N to 3 Ti; Cl to 1 Ti"}, "after": {"eV_against_the_top_on_the_structures_mesh": -0.09, "parting_N1–H4_Å": 2.88, "forming_H4–Cl5_Å": 1.31, "bonded": "N to 3 Ti; Cl to 1 Ti"}}, "at_the_top": {"bonds_to_the_slab_Å": {"N1–Ti(s)": [2.2, 2.31, 2.31], "Cl5–Ti(s)": [2.76]}, "own_bonds_Å": {"N1–H2": 1.04, "N1–H3": 1.04, "H4–Cl5": 1.31}, "bader_charge_e": -0.71, "bader_charges_e": {"N1": -1.29, "H2": 0.3, "H3": 0.3, "H4": 0.3, "Cl5": -0.33}, "work_function_eV": {"clean": 4.54, "with_it": 4.13}, "d_band_centre_of_the_bonded_atoms_when_clean_eV": 0.95, "moment_of_the_cell_μB": {"clean": 2.07, "with_it": 3.31}, "largest_move_of_a_slab_atom_Å": 0.28, "wavenumbers_cm-1": "405i 40 89 110 191 267 341 354 499 675 731 1491 2593 3123 3158", "structure_Å": "N1 0.00 0.00 1.25; H2 0.81 0.32 1.83; H3 -0.81 0.32 1.83; H4 0.01 -1.44 2.75; Cl5 0.02 -2.75 2.69; Ti(s) 0.00 -1.86 0.07; Ti(s) -1.50 0.90 -0.25; Ti(s) 1.50 0.90 -0.25"}}, "doubts": ["Some of these results are doubtful; see the notes after them."], "notes_on_the_results": {"doubts": ["NH3* has no spin in r²SCAN+rVV10, which would make the slab a stronger magnet. Its energy includes rev-vdW-DF2's change with spin less the clean slab's, of -0.01 eV.", "NH3* had the program's warning on its electronic state: unconfirmed state.", "Cl* has no spin in r²SCAN+rVV10, which would make the slab a stronger magnet. Its energy includes rev-vdW-DF2's change with spin less the clean slab's, of -0.03 eV.", "Cl* had the program's warning on its electronic state: unconfirmed state.", "HCl* has no spin in r²SCAN+rVV10, which would make the slab a stronger magnet. Its energy includes rev-vdW-DF2's change with spin less the clean slab's, of -0.01 eV.", "HCl* had the program's warning on its electronic state: unconfirmed state.", "NH2* has no spin in r²SCAN+rVV10, which would make the slab a stronger magnet. Its energy includes rev-vdW-DF2's change with spin less the clean slab's, of -0.04 eV.", "NH2* had the program's warning on its electronic state: unconfirmed state.", "The top has no spin in r²SCAN+rVV10, which would make the slab a stronger magnet. Its energy includes rev-vdW-DF2's change with spin less the clean slab's, of -0.03 eV.", "The top had the program's warning on its electronic state: changed order, unconfirmed state."]}, "run_times": ["a search for a fragment's poses with the learned potential PET-MAD (94 atoms): 164 s on 16 vCPUs (Intel Xeon).", "a search for a step's saddles with the learned potential PET-MAD (95 atoms): 1,967 s on 16 vCPUs (Intel Xeon).", "rev-vdW-DF2 search for a saddle and its ends in our DFT code, with the learned potential PET-MAD choosing the steps (95 atoms): 1,356 s on 16 vCPUs (Intel Xeon).", "rev-vdW-DF2 relaxation of a slab in our DFT code (90 atoms): 360 s on 16 vCPUs (AMD EPYC).", "rev-vdW-DF2 single point on a slab in our DFT code, with a search for lower electronic states, 5 runs (90 to 95 atoms): 38 to 9,352 s each on 16 vCPUs (AMD EPYC, Intel Xeon).", "r²SCAN+rVV10 single point on a slab in our DFT code, with a search for lower electronic states, 2 runs (90 to 95 atoms): 201 to 334 s each on 16 vCPUs (AMD EPYC, Intel Xeon).", "optB88-vdW single point on a slab in our DFT code, with a search for lower electronic states, 2 runs (90 to 95 atoms): 889 to 1,099 s each on 16 vCPUs (AMD EPYC, Intel Xeon).", "RPBE single point on a slab in our DFT code, with a search for lower electronic states, 2 runs (90 to 95 atoms): 1,127 to 1,175 s each on 16 vCPUs (AMD EPYC).", "searches for saddles and their ends with a learned potential, and not DFT (95 atoms): 26 s on one shared H100.", "rev-vdW-DF2 force constants of an adsorbate by finite differences in our DFT code (95 atoms): 2,365 s on 16 vCPUs (AMD EPYC)."]}